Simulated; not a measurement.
{"formula": "CaPtF6", "space_group": "C2/m", "property": "orbital make-up of the electronic states", "method": {"name": "r²SCAN, with Löwdin's projections of the states", "program": "our DFT code", "known_error": "In our tests on 61 crystals, our DFT code and VASP agreed within 0.05 eV on a centre and 1 point on a share nine times in ten, but another choice of orbitals often changes a share by 10 to 60% of itself, and typically moves a centre by 0.1 eV, or by 0.3 for an early metal's d and 0.7 for a metal's p."}, "notes": ["Our DFT code projects the states on free atoms' orbitals, made orthogonal by Löwdin's method, and our own script averages over energy, so counts and shares are approximate.", "A shell's centre is the mean energy of the middle 80% of its filled states, over all its element's atoms, and its marks are the means around their 10% and 90% points. Its count includes its share of the bonds, so a formally empty shell has one too.", "What a shell has below the lowest energy that is counted, as in the 2s bands of N, O and F, is left out, so its count can be short.", "Energies are from the valence-band top, and states are counted down to −12 eV. A shell may have gaps between its marks, so its centre is a mean and needn't be a level. Weight in a distant band can pull a mark far out, and the centre too.", "The shares of the highest filled and the lowest empty state are means over any states that are degenerate with them. Those within 0.3 eV can differ, since a flatter band nearby can outweigh that state.", "The rest of the states lies in shells that aren't named, such as most elements' outer s, or in no orbital, as between the atoms. Most metals' empty p shells aren't projected on, so their neighbours' counts and shares take in part of that weight.", "The empty d shell of Ca is projected on for the shares, and not for the counts.", "The d shell of Ca is wide enough to take in part of the neighbours' states, so its weight in the filled states can be too high.", "These states are calculated without spin–orbit coupling, which would split Pt 5d.", "The remaining notes are on the crystal's structure and ground state.", "In our tests on compounds of Rh, Ir, Pd, Pt or Au with oxygen or a halogen, the gap in r²SCAN was typically 30 to 50% narrower than HSE06's, which may itself be too wide.", "With spin–orbit coupling a gap in r²SCAN is usually too narrow, so it needn't be nearer the real one than the gap without."], "caution": "The crystal's structure or ground state is in some doubt; see the notes after the results.", "values": {"filled_shells": {"Pt 5d": {"electrons_per_atom": 7.3, "centre_eV": -3.13, "lower_mark_eV": -6.4, "upper_mark_eV": -0.1}, "F 2p": {"electrons_per_atom": 5.6, "centre_eV": -3.39, "lower_mark_eV": -5.8, "upper_mark_eV": -1.5}}, "shares_within_0.3_eV_of_the_valence_band_top_percent": {"Pt 5d": 54, "F 2p": 44, "Ca 3d": 1, "the rest": 1}, "shares_within_0.3_eV_of_the_conduction_band_bottom_percent": {"Pt 5d": 56, "F 2p": 36, "Ca 3d": 2, "the rest": 6}, "shares_of_the_highest_filled_state_percent": {"Pt 5d": 51, "F 2p": 47, "Ca 3d": 1, "the rest": 1}, "shares_of_the_lowest_empty_state_percent": {"Pt 5d": 56, "F 2p": 32, "Ca 3d": 5, "the rest": 8}}, "structure": {"cell": {"a": 9.619, "b": 5.907, "c": 5.579, "beta": 124.6}, "sites": [["Ca", "2a", 0, 0, 0], ["Pt", "2d", 0, 0.5, 0.5], ["F", "4i", 0.2705, 0, 0.3973], ["F", "8j", 0.0618, 0.2679, 0.7894]], "relaxed_in": "r²SCAN", "starting_structure": "a calculated one from the Alexandria database"}, "ground_state": {"method": "r²SCAN", "program": "our DFT code", "energy_above_hull_meV_per_atom": 10, "magnetic_order": "none"}, "notes_on_the_results": {"notes": ["The remaining notes are on the crystal's structure and ground state.", "The crystal's relaxation moved far from the starting structure.", "The crystal lies 10 meV per atom above another structure of this formula, a measured one (COD 1536602) in space group R-3."]}, "run_times": {"this_property": ["Our DFT code, r²SCAN single point with density of states, 2 runs (8 atoms, 6×6×6 k-mesh, 12×12×12 k-mesh for the density of states): 15 to 17 s each on 16 vCPUs (AMD EPYC).", "Of these, the runs added for the analysis of the shells (methods run: r²SCAN) used 4.5 vCPU-minutes.", "Of these, the runs added for the analysis of the band edges (methods run: r²SCAN) used 4.0 vCPU-minutes.", "A calculation may also rest on runs that weren't added for it."]}}